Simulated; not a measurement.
{"formula": "LiBa2OsO6", "space_group": "Fm-3m", "property": "surface energy and work function", "of": {"face": "(1 1 0)", "termination": "2 O, with LiBa2OsO2 at 1.33 Å beneath it as cut"}, "method": {"name": "r²SCAN on a slab", "program": "dft", "known_error": "In our r²SCAN tests on four faces of Fe and Ni, work functions were 0.25 to 1.0 eV too low, and Fe's mean surface energy matched measurement; other magnets' are untested."}, "notes": ["The slab was started in the crystal's magnetic order, and no other was tried at the face.", "The surface stress is rough: in our test on one face of a metal, it went from 0.8 to 1.9 N/m with the mesh and the thickness.", "The moments are sizes, for each element's outermost atoms, however deep those lie. Each is within a sphere whose radius is about 0.4 of its atom's shortest bond, so a change in that bond at the face changes the value by that alone.", "The cut parts a slightly buckled plane of atoms, and a face that ends in the whole plane can have very different values.", "The cut breaks 25.9 Ba–O (2.87 Å) and 8.6 Li–O (2.16 Å) bonds per nm², for the two new faces together.", "The slab is bare and stoichiometric. A learned potential (PET-OMat) chose its cut and starting positions, from which r²SCAN relaxed it. A reconstruction may have been missed, and no other thickness was tried.", "The values leave out spin–orbit coupling.", "The remaining notes are on the crystal's structure and ground state.", "Without a U, r²SCAN can turn an insulating oxide or halide with moments into a metal.", "The magnetic orders were compared without spin–orbit coupling, which is strong on Os, and can change which is lowest.", "r²SCAN can give a metal moments that are too large, or that the real one lacks, and can choose the wrong order."], "values": {"surface_energy_J_per_m2": 0.7, "work_function_eV": 4.33, "tensile_surface_stress_averaged_over_directions_N_per_m": 0.3, "outer_atoms_move_out_from_slab_middle_A": {"O": -0.12}, "moment_within_spheres_of_topmost_atoms_μB": {"Os": 0.23}, "their_moment_within_spheres_in_the_crystal_μB": {"Os": 0.44}}, "structure": {"cell": {"a": 8.099}, "sites": [["Li", "4a", 0, 0, 0], ["Ba", "8c", 0.25, 0.25, 0.25], ["Os", "4b", 0.5, 0.5, 0.5], ["O", "24e", 0.2669, 0, 0]], "relaxed_in": "r²SCAN", "starting_structure": "a measured one from the Crystallography Open Database", "slab": {"atoms": 40, "thickness_A": 11.5, "surface_cell": {"a": 5.73, "b": 8.1, "gamma": 90.0}}}, "ground_state": {"method": "r²SCAN", "program": "dft", "energy_above_hull_meV_per_atom": 0, "magnetic_order": "ferromagnetic"}, "run_times": {"this_property": ["The learned potential PET-OMat, first guess at the structure, which DFT may not use (10 atoms): 10 s on 4 vCPUs (AMD EPYC).", "The learned potential PET-OMat, screening and relaxations of candidate slabs, 3 runs (at most 96 atoms): from 69 s (1 face) to 2.4 min (7 faces) on 16 vCPUs (Intel Xeon), summing to 5.2 min.", "r²SCAN relaxation in a fixed cell, 5 runs (spin-polarised, cell with vacuum): from 41 s (30 atoms, 49 k-points, 4 steps) to 6.9 min (60 atoms, 28 k-points, 8 steps) on 16 vCPUs (AMD EPYC), summing to 12 min.", "r²SCAN single point, 10 runs (spin-polarised): from 32 s (10 atoms, 1,400 k-points) to 6.2 min (60 atoms, 50 k-points, cell with vacuum) on 16 vCPUs (AMD EPYC), summing to 19 min.", "Together these used 9.7 vCPU-hours.", "These runs were for 5 cuts of its faces together."]}}